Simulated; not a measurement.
{"formula": "Ba2CaAu2", "space_group": "P4/mbm", "property": "Mössbauer parameters", "of": {"nucleus": "197Au"}, "method": {"name": "r²SCAN", "program": "dft", "known_error": "Those of linear gold(I) were 11 to 38% too small, and those of square-planar gold(III) up to 1.9 mm/s off, most of all where the measured one is near zero."}, "notes": ["Spin–orbit coupling is left out, which can move the gradients at and beside Au. In our tests it moved some heavy elements' by next to nothing, and Bi's in Bi₂Se₃ by over half.", "The line was fitted to shifts from −1.47 to +2.45 mm/s, so one outside that range may be further off."], "values": {"sites": {"Au": {"isomer_shift_mm_per_s": null, "quadrupole_splitting_mm_per_s": -1.02, "Vzz_1e21_V_per_m2": -9.34, "asymmetry": 0.42, "Vzz_axis": "at right angles to c"}}}, "structure": {"cell": {"a": 8.624, "c": 4.625}, "sites": [["Ba", "4g", 0.1577, 0.6577, 0], ["Ca", "2b", 0, 0, 0.5], ["Au", "4h", 0.3536, 0.8536, 0.5]], "relaxed_in": "r²SCAN", "starting_structure": "a calculated one from the Open Quantum Materials Database"}, "ground_state": {"method": "r²SCAN", "program": "dft", "energy_above_hull_meV_per_atom": 32, "magnetic_order": "none"}, "notes_on_the_results": {"notes": ["The parameters are for atoms at rest. Velocities are for the γ ray of 77.3 keV. The splitting has the sign of eQVzz, for the ground level's tabulated quadrupole moment Q of +547 mb (Stone, IAEA, INDC(NDS)-0833, 2021).", "At Au the isomer shift comes out as +7.41 mm/s.", "By Löwdin's projections in the DFT code, Au's d orbitals hold 9.72 electrons, and dxy + dx²−y² − (dxz + dyz)/2 − dz² is 0.00, with z along the axis of Vzz. These counts move charge from anions to cations, so they compare only between sites with like neighbours, and to about 0.03 electron. A positive imbalance makes Vzz more positive, but uneven p orbitals, which aren't counted, often outweigh it.", "The isomer shift is against a source in Pt, from the density at the nucleus by a straight line that is fitted to the measured shifts of 12 sites. It misses those by nearly a fifth of their range, so the shift isn't given as a value."]}, "run_times": {"this_property": ["r²SCAN single point with electric field gradients (10 atoms, 1,152 k-points): 2.8 min on 4 vCPUs (Intel Xeon).", "r²SCAN single point with electric field gradients on a coarser k-mesh as a check (10 atoms, 576 k-points): 48 s on 4 vCPUs (Intel Xeon).", "r²SCAN single point (10 atoms, 252 k-points): 40 s on 4 vCPUs (AMD EPYC).", "Together these used 17 vCPU-minutes."]}}